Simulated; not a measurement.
{"material": "amorphous SiO₂/largely crystalline HfO₂ with an oxide layer of 50% Be and 50% La, at 3.6×10¹⁴ cations/cm²", "family": "thinner and thicker dipole layers between amorphous silica and largely crystalline hafnia", "design": {"dopant": "La", "codopant": "Be", "share": 50, "cations": 4}, "added_cations_1e14_per_cm2": {"Be": 1.81, "La": 1.81}, "method": "Learned potentials made this structure. NEP89 quenched the two films, and PET-MAD relaxed them, and then, with every mass set to 25 u, melted the middle of the stack at 5000 K, held it at 3200 K for 4.5 ps, cooled it to 1400 K in 9 ps and then to 100 K, and relaxed it. r²SCAN at 500 eV (PAW, Γ point, dipole correction) then relaxed it for up to 12 steps, towards 0.12 eV/Å. Atoms tagged 0 stayed where the potentials put them, and those tagged 2 moved as one body. The undoped stacks' and crystalline oxides' values were calculated beforehand in the DFT code, with the same PAW files. A threshold shift is the vacuum step of a blank, which is the same stack with a layer of HfO₂, less this stack's. The blank's layer has as many cations as this one. What HSE06 adds to the blank is taken from a blank with eight. No cell was tested for whether bonds still join the silica to the hafnia.", "check_against_measurements": "At this dose the method failed its check. With La, Al and Y, mean shifts from the blank were 0.165 V off, where predicting no shift gives 0.166, though the three came out in the measured order. From the stack with no layer, which wasn't the check's zero, they were 0.05 V off. The measured values were interpolated or scaled from other doses, and the other elements and quantities are unchecked at this one. No measured shift was compared for Be. Measured with La alone, in other stacks: −55 mV for each 10¹⁴/cm² (Suarez-Segovia et al., IEEE Electron Device Letters), and −0.35 V from a cap of unknown dose (Sato et al., VLSI Symposium 2008).", "limits": "There is no silicon channel, gate metal or fixed charge, and the layer was put at the interface by hand. The potentials have no explicit long-range electrostatics. PET-MAD's energies favour large dipoles more than r²SCAN's do, so it probably exaggerates differences between layers. The slab's free faces can set its gap. The melt's height is fixed by an assumed volume for each oxide, which the added thickness mostly repeats.", "note": "This is one small glass. Its step scatters from glass to glass by 0.6 to 1.2 V, depending on the layer, so only the mean of many is a prediction. A state's shares are as the DFT code divides it among the atoms, and another division would give other shares.", "zero_of_the_shifts": "The blank only adds HfO₂ to HfO₂, which should shift nothing, yet its vacuum step lies 0.21 ± 0.05 V from that of the stack with no layer, for an unknown cause. So the zero of these shifts is unsure by about that much, and those from the blank were mostly more negative than the measured ones.", "threshold_shift_of_all_cells_V": {"mean": -0.301, "standard_error": 0.077, "cells": 127, "mean_from_the_stack_with_no_layer": -0.089}, "r2SCAN": {"vacuum_step_hafnia_less_silica_eV": -0.07, "slab_gap_eV": 3.988, "highest_filled_state_shares": {"O": 0.96, "Si": 0.0, "Hf": 0.04, "Be": 0.0, "La": 0.0}, "lowest_empty_state_shares": {"O": 0.29, "Si": 0.04, "Hf": 0.14, "Be": 0.0, "La": 0.52}, "threshold_shift_V": -1.921, "largest_force_left_eV_per_angstrom": 0.161, "dopants": {"Be": {"effective_coordination_number": 3.33, "oxygen_bond_angstrom": 1.587, "share_of_its_oxygens_on_Si": 0.57, "share_of_its_oxygens_on_Hf": 0.71}, "La": {"effective_coordination_number": 4.86, "oxygen_bond_angstrom": 2.463, "share_of_its_oxygens_on_Si": 0.64, "share_of_its_oxygens_on_Hf": 0.73}}, "Si_O_Si_bridges": 41, "oxygens_on_one_Si": 14, "O_O_bonds": 0}, "structure_from_the_learned_potentials": {"cell_angstrom": [10.5, 10.5, 27.0], "elements": "O O O Si O Si O Si O O O Si Si O Si O Si O O Si O O O Si Si O O O Si Si O Si O Si O Si O Si O Si O O Si O Si O O O O Si O O O O O O O O O O Si O Si O Si O O O O O Si O Hf Hf O Hf O O O O O O Hf O Hf Hf O Hf O Hf O O O O O Hf Hf Hf O O Hf O Hf O O O O Hf Hf O O O Hf O O O Hf O O Hf O O O Hf O O O O O O Hf O Hf O O O Hf O O Hf O O Hf O O Be Be O O O La La O", "tags": "111010011010001111101001000000111001010101100100101101010011110010001110222112122122121111221112111212121121212122121122212221212111212212121221111111111", "positions_angstrom": [[2.929, 5.772, 9.904], [6.732, 7.835, 18.31], [4.711, 0.269, 9.639], [3.048, 6.274, 8.29], [5.5, 5.622, 9.576], [3.704, 4.766, 5.825], [3.866, 1.414, 7.336], [6.044, 9.208, 17.544], [8.006, 5.999, 12.895], [5.513, 8.206, 5.211], [7.576, 3.308, 12.091], [8.765, 9.824, 6.143], [5.03, 0.634, 8.152], [2.208, 0.648, 5.387], [3.551, 10.367, 10.674], [4.372, 9.267, 11.59], [5.62, 7.09, 8.822], [8.633, 0.041, 12.14], [10.147, 9.798, 9.752], [8.962, 6.721, 6.334], [2.322, 9.789, 9.772], [8.94, 5.704, 7.614], [10.147, 10.12, 5.299], [1.126, 0.272, 13.376], [7.987, 1.631, 8.13], [7.657, 6.452, 5.364], [0.04, 3.918, 8.771], [5.44, 9.821, 7.261], [5.764, 9.775, 5.654], [8.961, 4.293, 8.411], [1.054, 7.809, 14.973], [5.54, 8.17, 11.433], [0.99, 1.498, 9.206], [3.611, 1.467, 5.735], [2.461, 5.691, 5.222], [7.805, 4.388, 13.357], [8.666, 0.412, 7.333], [9.742, 9.664, 11.352], [1.766, 6.825, 7.469], [0.993, 10.351, 8.996], [6.324, 6.992, 7.408], [8.17, 4.313, 9.813], [4.423, 5.499, 10.786], [6.371, 1.542, 8.203], [6.106, 6.777, 5.802], [0.692, 9.964, 12.053], [8.414, 3.063, 7.481], [5.112, 5.533, 5.399], [3.177, 1.201, 11.464], [1.471, 6.856, 5.86], [6.205, 8.101, 9.945], [9.286, 8.069, 11.56], [4.819, 0.511, 5.059], [9.218, 3.94, 13.999], [8.879, 8.308, 6.739], [6.703, 6.068, 16.156], [3.632, 4.993, 7.446], [3.628, 3.132, 5.413], [4.234, 4.192, 11.649], [9.987, 2.822, 11.116], [8.335, 7.598, 12.777], [6.76, 8.247, 12.536], [1.202, 9.896, 5.805], [1.726, 8.403, 5.326], [8.42, 2.979, 10.756], [1.096, 9.805, 7.41], [4.09, 7.516, 8.489], [7.354, 10.024, 5.326], [8.262, 1.703, 9.745], [1.783, 3.665, 10.814], [0.619, 2.908, 9.947], [10.402, 6.494, 5.593], [4.071, 9.316, 21.507], [9.328, 9.311, 21.519], [5.218, 0.563, 21.941], [0.365, 5.631, 17.6], [1.768, 2.219, 16.027], [0.291, 2.311, 20.123], [3.469, 6.938, 15.041], [5.543, 5.815, 20.122], [5.214, 4.066, 21.936], [1.576, 7.268, 17.97], [4.067, 5.812, 21.507], [8.073, 2.311, 19.936], [2.523, 8.135, 16.474], [1.409, 0.563, 20.405], [7.278, 9.168, 16.363], [1.855, 6.156, 14.085], [0.035, 10.382, 14.54], [7.638, 5.761, 17.801], [0.294, 9.313, 20.124], [8.069, 5.814, 19.936], [2.356, 10.036, 16.248], [4.772, 6.751, 11.78], [6.836, 3.94, 18.266], [1.403, 7.562, 20.401], [3.951, 0.409, 15.122], [8.306, 2.479, 17.627], [4.043, 4.058, 16.84], [2.777, 0.568, 21.88], [0.485, 0.598, 16.716], [10.471, 7.557, 21.934], [2.869, 2.614, 17.698], [5.213, 7.563, 21.938], [4.645, 8.775, 16.841], [4.291, 2.268, 14.152], [8.032, 0.563, 21.898], [5.375, 3.225, 15.688], [4.068, 2.312, 21.509], [1.576, 0.944, 18.303], [2.816, 5.809, 19.918], [0.729, 5.211, 15.659], [1.405, 4.061, 20.402], [2.822, 9.324, 19.92], [9.243, 0.605, 17.971], [5.549, 9.316, 20.128], [0.434, 3.288, 14.807], [9.192, 4.393, 17.501], [2.774, 4.064, 21.876], [9.325, 2.308, 21.519], [0.288, 5.81, 20.119], [9.28, 7.04, 17.815], [8.028, 7.564, 21.893], [6.659, 4.064, 20.418], [10.47, 4.06, 21.937], [9.732, 2.128, 16.036], [2.821, 2.311, 19.918], [2.142, 4.149, 13.858], [2.774, 7.565, 21.87], [6.54, 0.069, 18.26], [8.687, 9.103, 17.899], [1.451, 4.078, 18.266], [9.323, 5.809, 21.518], [5.613, 10.069, 14.491], [8.027, 4.062, 21.892], [8.077, 9.321, 19.937], [3.038, 2.823, 12.576], [10.475, 0.56, 21.94], [10.176, 9.183, 16.589], [6.663, 0.564, 20.422], [4.397, 1.552, 16.72], [5.548, 2.313, 20.129], [6.658, 7.564, 20.419], [7.057, 2.154, 16.115], [1.112, 1.926, 13.288], [1.826, 5.237, 11.018], [10.268, 8.75, 15.02], [8.805, 8.297, 14.175], [1.588, 6.166, 12.165], [6.453, 4.257, 14.228], [7.846, 0.263, 14.314], [5.785, 7.496, 14.858], [2.64, 10.385, 13.718]]}, "structure_after_r2SCAN": {"cell_angstrom": [10.5, 10.5, 27.0], "elements": "O O O Si O Si O Si O O O Si Si O Si O Si O O Si O O O Si Si O O O Si Si O Si O Si O Si O Si O Si O O Si O Si O O O O Si O O O O O O O O O O Si O Si O Si O O O O O Si O Hf Hf O Hf O O O O O O Hf O Hf Hf O Hf O Hf O O O O O Hf Hf Hf O O Hf O Hf O O O O Hf Hf O O O Hf O O O Hf O O Hf O O O Hf O O O O O O Hf O Hf O O O Hf O O Hf O O Hf O O Be Be O O O La La O", "tags": "111010011010001111101001000000111001010101100100101101010011110010001110222112122122121111221112111212121121212122121122212221212111212212121221111111111", "positions_angstrom": [[2.921, 5.716, 9.874], [6.53, 7.302, 18.082], [4.682, 0.195, 9.607], [3.048, 6.274, 8.29], [5.474, 5.564, 9.539], [3.704, 4.766, 5.825], [3.866, 1.414, 7.336], [5.857, 8.634, 17.269], [7.836, 5.776, 12.779], [5.513, 8.206, 5.211], [7.439, 3.129, 11.978], [8.765, 9.824, 6.143], [5.03, 0.634, 8.152], [2.208, 0.648, 5.387], [3.509, 10.264, 10.62], [4.32, 9.157, 11.524], [5.613, 7.045, 8.821], [8.464, -0.213, 11.983], [10.053, 9.652, 9.634], [8.962, 6.721, 6.334], [2.261, 9.7, 9.744], [8.94, 5.704, 7.614], [10.147, 10.12, 5.299], [0.982, 0.03, 13.22], [7.987, 1.631, 8.13], [7.657, 6.452, 5.364], [0.04, 3.918, 8.771], [5.44, 9.821, 7.261], [5.764, 9.775, 5.654], [8.961, 4.293, 8.411], [0.947, 7.53, 14.808], [5.492, 8.076, 11.423], [0.879, 1.411, 9.201], [3.611, 1.467, 5.735], [2.461, 5.691, 5.222], [7.647, 4.158, 13.263], [8.666, 0.412, 7.333], [9.585, 9.429, 11.212], [1.766, 6.825, 7.469], [0.924, 10.271, 8.995], [6.324, 6.992, 7.408], [8.148, 4.285, 9.798], [4.398, 5.4, 10.75], [6.371, 1.542, 8.203], [6.106, 6.777, 5.802], [0.527, 9.679, 11.93], [8.414, 3.063, 7.481], [5.112, 5.533, 5.399], [3.134, 1.092, 11.391], [1.471, 6.856, 5.86], [6.207, 8.025, 9.959], [9.104, 7.826, 11.349], [4.819, 0.511, 5.059], [9.041, 3.691, 13.92], [8.879, 8.308, 6.739], [6.091, 5.325, 16.186], [3.632, 4.993, 7.446], [3.628, 3.132, 5.413], [4.207, 4.095, 11.609], [9.957, 2.845, 11.099], [8.248, 7.356, 12.637], [6.69, 8.092, 12.55], [1.202, 9.896, 5.805], [1.726, 8.403, 5.326], [8.396, 2.931, 10.714], [1.096, 9.805, 7.41], [4.09, 7.516, 8.489], [7.354, 10.024, 5.326], [8.296, 1.652, 9.719], [1.817, 3.535, 10.7], [0.584, 2.845, 9.917], [10.402, 6.494, 5.593], [3.84, 8.819, 21.263], [9.097, 8.814, 21.275], [4.987, 0.066, 21.697], [0.164, 5.222, 17.42], [1.686, 1.76, 15.766], [0.06, 1.814, 19.879], [3.294, 6.521, 14.842], [5.312, 5.318, 19.878], [4.983, 3.569, 21.692], [1.356, 6.856, 17.778], [3.836, 5.316, 21.263], [7.843, 1.814, 19.692], [2.394, 7.756, 16.331], [1.178, 0.066, 20.161], [7.064, 8.535, 16.076], [1.628, 5.87, 13.932], [-0.067, 10.087, 14.399], [7.418, 5.299, 17.627], [0.063, 8.816, 19.88], [7.838, 5.318, 19.692], [2.273, 9.653, 16.086], [4.737, 6.644, 11.766], [6.564, 3.414, 17.959], [1.173, 7.065, 20.157], [3.745, 0.253, 15.001], [8.162, 2.04, 17.393], [3.732, 3.744, 16.738], [2.547, 0.071, 21.636], [0.315, 0.194, 16.503], [10.24, 7.06, 21.69], [2.681, 2.206, 17.51], [4.982, 7.066, 21.694], [4.46, 8.146, 16.658], [4.209, 2.129, 14.107], [7.801, 0.066, 21.654], [5.336, 3.114, 15.811], [3.837, 1.816, 21.265], [1.362, 0.476, 18.095], [2.586, 5.313, 19.674], [0.526, 4.879, 15.487], [1.174, 3.564, 20.158], [2.592, 8.827, 19.676], [9.008, 0.167, 17.698], [5.318, 8.819, 19.884], [0.291, 2.946, 14.637], [8.962, 3.993, 17.334], [2.543, 3.567, 21.632], [9.095, 1.812, 21.275], [0.058, 5.313, 19.875], [9.035, 6.6, 17.554], [7.797, 7.067, 21.649], [6.428, 3.567, 20.174], [10.24, 3.563, 21.693], [9.662, 1.841, 15.936], [2.59, 1.814, 19.674], [1.967, 3.881, 13.711], [2.544, 7.068, 21.626], [6.378, -0.51, 17.964], [8.479, 8.663, 17.657], [1.18, 3.602, 18.038], [9.092, 5.312, 21.274], [5.335, 9.783, 14.411], [7.797, 3.565, 21.648], [7.847, 8.824, 19.693], [3.04, 2.675, 12.533], [10.244, 0.063, 21.696], [10.007, 8.784, 16.402], [6.432, 0.067, 20.178], [4.313, 1.286, 16.663], [5.317, 1.816, 19.885], [6.427, 7.067, 20.175], [6.957, 1.767, 15.841], [0.932, 1.672, 13.097], [1.78, 5.084, 10.897], [10.162, 8.448, 14.832], [8.818, 7.984, 13.999], [1.404, 5.972, 12.016], [6.264, 4.094, 14.074], [7.516, -0.153, 14.163], [5.557, 6.816, 14.639], [2.51, 10.195, 13.535]]}, "run_times": ["melt and quench of 2 cells with the learned potential PET-MAD, 64 runs (153 atoms): 1,815 to 4,744 s each on 4 vCPUs (AMD EPYC, Intel Xeon).", "r²SCAN relaxation, 127 runs (153 atoms): 96 to 649 s each on 16 vCPUs (AMD EPYC, Intel Xeon).", "HSE06 single point, 4 runs (153 atoms): 370 to 755 s each on 16 vCPUs (AMD EPYC, Intel Xeon)."]}